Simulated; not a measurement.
{"series": "Scattering at the faces of Ir (fcc), with about one further layer's atoms, heaped two layers high about one point", "what_changes": "the face", "about": "These values are gathered from the members' own records, and the series may have further members that aren't given here. A pair of members is compared in the methods that have both. The methods disagree on it if two put it in opposite orders, each by more than any stated margin, and it's otherwise too close to tell if one is within that margin. Signs are counted likewise. A percentage is null where the mean size is within the margin. Agreement between methods doesn't show that they're right.", "quantities": [{"quantity": "drift_lost", "methods_and_checks": ["Plane-wave PAW DFT in the DFT code gave the probabilities with which the face reflects each Bloch state at the Fermi level of a half-infinite crystal into each other one. Boltzmann's equation then gave what that costs a current along the face, with the crystal's own band velocities and one mean free path for all states. Nothing is fitted. Structures were relaxed in r²SCAN (with rVV10 under a sheet), in cells about 1 nm wide, but for steps and ordered layers. A learned potential first relaxed any defects and roughness, and annealed or melted any cover that was laid at random, which may have ordered. All methods share those structures. Faces and their endings were chosen by their geometry, and not by their energies. drift_lost is 0 for a face that keeps every electron's velocity along it, and 1 for a diffuse one, and it passes 1 where electrons are turned back. One minus it is the specularity that gives a thick film the same resistivity under Fuchs' boundary condition on this crystal's own Fermi surface. That isn't the one that the free-electron formula would fit, nor the share that keeps its wavevector. The added resistivity times the thickness is for one such face on a film that is much thicker than the mean free path, and doesn't depend on that path. Both are means over the current's directions in the face, unless one is named. A point defect's cross-section is the rise in drift_lost over the flat bare face's, times the area for each defect. The atoms are frozen. Left out are roughness on scales beyond the cell, any conduction by surface states or by a covering layer itself, collisions while an electron lingers at the face, and a thin film's own quantised bands. This method missed its lab check. The main method differed from 14 measured rises in resistivity of thin single-crystal films, of 6 elemental metals, by a factor of 1.8 on average (all too low), with a guessed roughness or cover and the other face diffuse. In the one magnet it was over fourfold too low. It differed from 12 measured effects of covering or roughening a face by a factor of 2.0 on average, and on differences between one metal's covers did hardly better than predicting none. Nearly all of those measurements are from one laboratory. No compound has a firm check. Earlier calculations of scattering at faces missed too. For adsorbates in eight small cells, a cutoff of 570 eV, a thicker slab and a denser self-consistent mesh each moved drift_lost by at most 1.5%, four times the summed k-points by at most 3% (but one bare face's by 7%), and a deeper and finer relaxation by at most 6%. Cells 1.5 times as wide moved it by at most 3% for four rough faces and by +13% for an oxidised one, and raised four lone adsorbates' cross-sections by 0 to 23%. A smearing of 0.2 eV can itself change a face's reflections. Quantum wave packets, in tight-binding models fitted to DFT, were run on wide unrelaxed films 4 to 10 nm thick, with a lifetime of 15 fs. Their rise over the bulk's resistivity was the following multiple of this model's for the same finite film: 1.07 to 1.4 for rough Cu(111) and Cu(100), 1.4 to 1.6 for rough Rh(111), 1.6 to 2.4 for rough Mo(100), 0.8 to 0.9 for flat Cu(111), 1.2 to 1.3 for flat Rh(111), and 1.6 to 1.9 for flat Mo(100). On flat Cu(100) they gave a rise of 2 to 4%, where this model gives under 0.5%."], "members": [{"member": "Ir(111)", "note": "It has one in each 102 Å². A whole layer of the conductor is 2.22 Å thick.", "r²SCAN": 0.904, "PBEsol": 0.904, "LAK": 0.912, "PBEsol+SOC": 0.881}, {"member": "Ir(100)", "note": "It has one in each 118 Å². A whole layer of the conductor is 1.92 Å thick.", "r²SCAN": 0.917, "PBEsol": 0.898, "LAK": 0.919, "PBEsol+SOC": 0.874}], "agreement": {"margin": 0.02, "all methods": {"on_each_member's_sign": {"agree": 2, "disagree": 0}, "on_each_pair's_order": {"agree": 0, "disagree": 0, "too_close_to_tell": 1}}, "PBEsol against r²SCAN": {"on_each_member's_sign": {"agree": 2, "disagree": 0}, "on_each_pair's_order": {"agree": 0, "disagree": 0, "too_close_to_tell": 1}, "mean_difference": -0.0095, "mean_absolute_difference_as_percent_of_the_mean_size": 1.0, "mean_absolute_difference_in_changes_between_members_as_percent_of_their_mean_size": null}, "LAK against r²SCAN": {"on_each_member's_sign": {"agree": 2, "disagree": 0}, "on_each_pair's_order": {"agree": 0, "disagree": 0, "too_close_to_tell": 1}, "mean_difference": 0.005, "mean_absolute_difference_as_percent_of_the_mean_size": 0.5, "mean_absolute_difference_in_changes_between_members_as_percent_of_their_mean_size": null}, "PBEsol+SOC against r²SCAN": {"on_each_member's_sign": {"agree": 2, "disagree": 0}, "on_each_pair's_order": {"agree": 0, "disagree": 0, "too_close_to_tell": 1}, "mean_difference": -0.033, "mean_absolute_difference_as_percent_of_the_mean_size": 3.6, "mean_absolute_difference_in_changes_between_members_as_percent_of_their_mean_size": null}}}, {"quantity": "one face's added resistivity times the film's thickness, in µΩ cm nm", "methods_and_checks": ["Plane-wave PAW DFT in the DFT code gave the probabilities with which the face reflects each Bloch state at the Fermi level of a half-infinite crystal into each other one. Boltzmann's equation then gave what that costs a current along the face, with the crystal's own band velocities and one mean free path for all states. Nothing is fitted. Structures were relaxed in r²SCAN (with rVV10 under a sheet), in cells about 1 nm wide, but for steps and ordered layers. A learned potential first relaxed any defects and roughness, and annealed or melted any cover that was laid at random, which may have ordered. All methods share those structures. Faces and their endings were chosen by their geometry, and not by their energies. drift_lost is 0 for a face that keeps every electron's velocity along it, and 1 for a diffuse one, and it passes 1 where electrons are turned back. One minus it is the specularity that gives a thick film the same resistivity under Fuchs' boundary condition on this crystal's own Fermi surface. That isn't the one that the free-electron formula would fit, nor the share that keeps its wavevector. The added resistivity times the thickness is for one such face on a film that is much thicker than the mean free path, and doesn't depend on that path. Both are means over the current's directions in the face, unless one is named. A point defect's cross-section is the rise in drift_lost over the flat bare face's, times the area for each defect. The atoms are frozen. Left out are roughness on scales beyond the cell, any conduction by surface states or by a covering layer itself, collisions while an electron lingers at the face, and a thin film's own quantised bands. This method missed its lab check. The main method differed from 14 measured rises in resistivity of thin single-crystal films, of 6 elemental metals, by a factor of 1.8 on average (all too low), with a guessed roughness or cover and the other face diffuse. In the one magnet it was over fourfold too low. It differed from 12 measured effects of covering or roughening a face by a factor of 2.0 on average, and on differences between one metal's covers did hardly better than predicting none. Nearly all of those measurements are from one laboratory. No compound has a firm check. Earlier calculations of scattering at faces missed too. For adsorbates in eight small cells, a cutoff of 570 eV, a thicker slab and a denser self-consistent mesh each moved drift_lost by at most 1.5%, four times the summed k-points by at most 3% (but one bare face's by 7%), and a deeper and finer relaxation by at most 6%. Cells 1.5 times as wide moved it by at most 3% for four rough faces and by +13% for an oxidised one, and raised four lone adsorbates' cross-sections by 0 to 23%. A smearing of 0.2 eV can itself change a face's reflections. Quantum wave packets, in tight-binding models fitted to DFT, were run on wide unrelaxed films 4 to 10 nm thick, with a lifetime of 15 fs. Their rise over the bulk's resistivity was the following multiple of this model's for the same finite film: 1.07 to 1.4 for rough Cu(111) and Cu(100), 1.4 to 1.6 for rough Rh(111), 1.6 to 2.4 for rough Mo(100), 0.8 to 0.9 for flat Cu(111), 1.2 to 1.3 for flat Rh(111), and 1.6 to 1.9 for flat Mo(100). On flat Cu(100) they gave a rise of 2 to 4%, where this model gives under 0.5%."], "members": [{"member": "Ir(111)", "note": "It has one in each 102 Å². A whole layer of the conductor is 2.22 Å thick.", "r²SCAN": 5.3, "PBEsol": 5.31, "LAK": 5.4, "PBEsol+SOC": 5.49}, {"member": "Ir(100)", "note": "It has one in each 118 Å². A whole layer of the conductor is 1.92 Å thick.", "r²SCAN": 6.8, "PBEsol": 6.59, "LAK": 6.9, "PBEsol+SOC": 6.72}], "agreement": {"margin": 0.3, "all methods": {"on_each_member's_sign": {"agree": 2, "disagree": 0}, "on_each_pair's_order": {"agree": 1, "disagree": 0}}, "PBEsol against r²SCAN": {"on_each_member's_sign": {"agree": 2, "disagree": 0}, "on_each_pair's_order": {"agree": 1, "disagree": 0}, "mean_difference": -0.1, "mean_absolute_difference_as_percent_of_the_mean_size": 1.8, "mean_absolute_difference_in_changes_between_members_as_percent_of_their_mean_size": 14.7}, "LAK against r²SCAN": {"on_each_member's_sign": {"agree": 2, "disagree": 0}, "on_each_pair's_order": {"agree": 1, "disagree": 0}, "mean_difference": 0.1, "mean_absolute_difference_as_percent_of_the_mean_size": 1.7, "mean_absolute_difference_in_changes_between_members_as_percent_of_their_mean_size": 0.0}, "PBEsol+SOC against r²SCAN": {"on_each_member's_sign": {"agree": 2, "disagree": 0}, "on_each_pair's_order": {"agree": 1, "disagree": 0}, "mean_difference": 0.055, "mean_absolute_difference_as_percent_of_the_mean_size": 2.2, "mean_absolute_difference_in_changes_between_members_as_percent_of_their_mean_size": 18.0}}}]}